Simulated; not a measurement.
{"formula": "CaAuGa6", "space_group": "P4/mmm", "property": "surface energy and work function", "of": {"face": "(1 0 0)", "terminations": ["4 Ga, with CaAuGa2 at 2.20 Å beneath it as cut", "CaAuGa2, with 4 Ga at 2.20 Å beneath it as cut"]}, "method": {"name": "r²SCAN on a slab", "program": "dft", "known_error": "In our r²SCAN tests, work functions were 0.2 eV too low on average and up to 0.7 (37 faces of 16 crystals), and five elements' mean surface energies within 21% of measurement; compounds' are untested."}, "notes": ["The surface stress is rough: in our test on one face of a metal, it went from 0.8 to 1.9 N/m with the mesh and the thickness.", "The cut breaks 16.9 Ca–Ga (3.34 to 3.39 Å), 16.9 Ga–Ga (2.59 to 3.11 Å) and 5.6 Au–Ga (2.63 Å) bonds per nm², for the two new faces together.", "The slab's two sides differ, so its energy and stress are their means, and any pair of numbers is in the order of the terminations.", "The slab is bare and stoichiometric. A learned potential (PET-OMat) chose its cut and starting positions, from which r²SCAN relaxed it, with its middle held. A reconstruction may have been missed, and no other thickness was tried.", "The values leave out spin–orbit coupling."], "values": {"mean_surface_energy_J_per_m2": 0.72, "work_function_eV": [4.59, 3.99], "mean_tensile_surface_stress_averaged_over_directions_N_per_m": 2.5, "outer_atoms_move_out_from_slab_middle_A": [{"Ga": 0.13}, {"Ca": -0.17, "Au": 0.03, "Ga": 0.2}]}, "structure": {"cell": {"a": 4.401, "c": 8.055}, "sites": [["Ca", "1a", 0, 0, 0], ["Au", "1b", 0, 0, 0.5], ["Ga", "2h", 0.5, 0.5, 0.151], ["Ga", "4i", 0, 0.5, 0.3209]], "relaxed_in": "r²SCAN", "starting_structure": "a calculated one from the Open Quantum Materials Database", "slab": {"atoms": 24, "thickness_A": 13.2, "surface_cell": {"a": 4.4, "b": 8.05, "gamma": 90.0}}}, "ground_state": {"method": "r²SCAN", "program": "dft", "energy_above_hull_meV_per_atom": 8, "magnetic_order": "none"}, "run_times": {"this_property": ["The learned potential PET-OMat, first guess at the structure, which DFT may not use (8 atoms): 7 s on 4 vCPUs (AMD EPYC).", "The learned potential PET-OMat, screening and relaxations of candidate slabs, 3 runs (at most 112 atoms): from 60 s (1 face) to 5.1 min (12 faces) on 16 vCPUs (Intel Xeon), summing to 7.4 min.", "r²SCAN relaxation in a fixed cell, 5 runs (cell with vacuum): from 12 s (16 atoms, 81 k-points, 4 steps) to 90 s (48 atoms, 18 k-points, 7 steps) on 16 vCPUs, summing to 4.1 min.", "r²SCAN single point, 7 runs: from 15 s (16 atoms, 169 k-points, cell with vacuum) to 57 s (16 atoms, 663 k-points) on 16 vCPUs, summing to 4.4 min.", "r²SCAN single point, 3 runs (8 atoms): from 34 s (1,521 k-points) to 80 s (1,326 k-points) on 4 vCPUs (Intel Xeon), summing to 2.8 min.", "Together these used 4.4 vCPU-hours.", "These runs were for 5 cuts of its faces together."]}}